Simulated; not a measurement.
{"film": "amorphous In–Ga–Zn oxide (In:Ga:Zn = 2:3:1)", "defect": "an oxygen vacancy", "series": "Oxygen vacancies in amorphous In–Ga–Zn oxide (In:Ga:Zn = 2:3:1), from site to site", "method": "Plane-wave PAW DFT in our DFT code, at the one k-point (¼, ¼, ¼) and at the film's own fixed lattice. r²SCAN found the structures, with the middle of a smooth cutoff at 330 eV in the searches and then at 540 eV. HSE06, DD-PBE0 and HISS are single points at those structures, at 510 eV. DD-PBE0 has 1/ε∞ = 0.282 of exact exchange, by the film's calculated ε∞, and HISS is a double range-separated hybrid. An even number of electrons was relaxed without spin, and then tested for a lower magnetic state in r²SCAN, but in the hybrids only at saddles with a narrow gap. \"HSE06, relaxed\" is no single point, but has each structure converged again in HSE06. At each charge DFT relaxed starting structures about the site, and for a full shell that stayed there a learned potential proposed more. The lowest form at the site was taken, which needn't be the lowest in the cell. Where hops were searched, it then settled, step by step, into any lower minimum that it reaches with its electrons kept, either over less than 0.2 eV or, if that minimum is no hop away, by a way no higher than its lowest hop. Values are for the settled form unless they say otherwise. A vacancy lies at that O site of the perfect film which is left over when all O are matched to those by the least movement, so it can move while trapped electrons stay on some of the same metals. An ionised one often settles at another site, and its main level then includes that move. Annealing, which wasn't done, would let an ionised one find lower sites and the glass close up further about it, and so raise its levels. A formation energy has the Fermi level at the conduction edge, counts O from ½O₂ and H from ½H₂ at rest, and has Kumagai and Oba's correction for a charge's images. A level (q/q′) is the Fermi level at which those charges tie. Levels are counted from the same method's conduction edge in the perfect cell, with its atoms at rest, so a negative one is in the gap and a positive one in the band. That edge is at Γ, from a 2×2×2 mesh. Electrons that spread over more than a quarter of the atoms are the band's, and give no value. Atoms' shares and charges, lengths and harmonic wavenumbers are r²SCAN's. A free energy adds the ideal gas and three modes for each atom that comes or goes, and no other change in the film's vibrations or edges. To see whether the glass itself had relaxed, each full shell's form was undone, with any missing O put back in the best of up to 25 holes. A form one hop away wasn't, and may include such a gain. It's the end of one of the lowest few hops, and others may end lower. In, Ga and Zn count as bonded to O within 2.65, 2.35 and 2.5 Å, and to H within 2.45, 2.2 and 2.25. A bond to O is broken or made if it passes that by 0.15 Å on both sides. Coordinates are in Å from the O, the vacant site, the H or the middle of two H.", "film's_making": "The film is modelled by 8 cubic, periodic and stoichiometric cells of 174 atoms, with no surface and no hydrogen of their own. A learned potential cooled each from a melt, at 10 K/ps from 1,900 to 700 K, at no pressure. r²SCAN relaxed the cells to zero pressure, though a cube keeps a shear stress of about 1 GPa, and aged them: it put a vacancy (neutral, and +2) or a proton at each O, or a hydride beside each metal atom, relaxed, undid that and relaxed again, and kept any form that was over 0.04 eV lower with no O–O or metal–metal bond. A wider search can still find lower ones. A sputtered or ALD film isn't made so, and its structure may differ.", "known_errors": "At 34 sites r²SCAN's search was repeated with twice the effort and another seed. Of their 60 forms, 49 kept their energy within 0.05 eV. Seven came out lower, by up to 0.4 eV (about 30% of r²SCAN's gap), and four higher, by up to 0.75. Forms in five compositions were relaxed again in cells eight times as large, in r²SCAN at the lower cutoff and with no new search. Some bare vacancies then gave their electrons to the band, and fell by 0.4 to 1.5 eV (30% of r²SCAN's gap or more), so the small cell can hold forms that a film wouldn't. They were all three neutral ones whose filled level lay within 0.3 eV of the conduction edge, three of 13 from there to 0.7, and seven of nine at +1 within 0.6, but none of 13 deeper forms. With electrons kept at the defect, 39 levels moved by 0.05 eV (root mean square; 4% of that gap), and 81 formation energies by 0.06, but 20 others, in which more than five atoms move over 0.5 Å, by 0.18 (15%). At the same structures, 16 r²SCAN levels differed in VASP by 0.04 eV, and 40 formation energies by 0.07 (root mean squares; 3 and 5% of the gap). From each method's conduction edge, 29 levels lay on average 0.57 eV higher in r²SCAN than in the RPA with G₀W₀'s edge, and 0.40 higher in HSE06 (19 and 14% of G₀W₀'s gap). DD-PBE0's and HISS's differed from the RPA's by 2 and 5% of it (root mean squares), though their gaps are 17% wider. Where the ionised vacancy barely stays at its site, how far it settles depends on the search. ", "lab_check": "We found no measured thermodynamic level or formation energy of this defect in an amorphous film, so those and their trends with composition are unchecked. In crystalline ZnO, each method makes the vacancy deep, with no stable +1 charge, as is observed. Its filled level's depth there was 32% (1.0 eV) less than its absorption peak's energy in HSE06, which misses our bar of 0.8 eV, and 9 to 11% less in DD-PBE0 and HISS. With no bar set, 53 neutral vacancies' filled levels in amorphous InGaZnO₄ were compared with the mean optical depths of states in two sorts of transistor, which were put down to vacancies only by comparison with DFT. On average HSE06's were 17 and 31% too shallow, DD-PBE0's 36 and 13% too deep, and HISS's within 15%. HSE06's gap of amorphous InGaZnO₄ is 21% under measured ones, and DD-PBE0's and HISS's are 8 to 9% over.", "cell": {"atoms": "In24 Ga36 Zn12 O102", "side_Å": 12.98, "film's_density_g/cm³": 5.81}, "site": "cell 7, site 160 (In2GaZn), an O that was chosen at random, apart from its cell's others", "that_O_in_the_perfect_film": {"its_metals_(and_how_many_O_each_has)": "Ga at 1.89 Å (4 O), Zn at 2.04 Å (5 O), In at 2.23 Å (5 O), In at 2.32 Å (6 O)", "Bader_charge_e": -1.31, "electron's_potential_energy_over_the_mean_at_O_eV": 0.11, "atoms_within_3.5_Å_xyz": "O 0.00 0.00 0.00; Ga 1.84 0.36 0.23; Zn -0.67 1.12 -1.57; In -0.11 -0.17 2.22; In -1.20 -1.68 -1.05; O 1.87 -0.78 1.68; O -0.21 -0.54 -2.66; O -2.49 0.25 -1.31; O -2.03 0.57 1.90; O -0.29 -2.93 0.52; O 2.00 2.05 0.97; O 2.74 0.11 -1.33; O 0.06 2.86 -1.08"}, "cell's_gap_eV": {"r²SCAN": 1.61, "HSE06": 2.69, "DD-PBE0": 3.7, "HISS": 3.66, "HSE06, relaxed": 2.75}, "calculated_static_permittivity_in_the_correction": 12.9, "charges": [{"charge": "+2", "starting_structures": "27", "film's_change": {"furthest_move": "Zn by 0.91 Å", "move_over_0.5_Å": "1 Zn, 1 Ga, 3 O and 1 In", "bonds_broken": "2 In–O and 1 Zn–O", "bonds_made": "1 In–O, 1 Ga–O and 1 Zn–O"}, "atoms_within_3.5_Å_xyz": "O 1.45 -0.56 1.11; In -0.06 0.20 2.27; O -0.19 -0.56 -2.51; In -1.58 -1.72 -1.23; Zn -0.18 1.34 -2.30; Ga 2.68 0.52 0.33; O -2.06 0.44 1.82; O -0.44 -2.77 0.36; O -2.54 0.23 -1.26; O 0.12 2.78 -1.03; O 2.71 0.20 -1.52; O -0.28 2.65 1.85; O 2.35 2.21 0.93; In 1.55 -2.69 1.34; Ga 0.91 3.29 0.55", "formation_energy_eV": {"r²SCAN": 2.58, "HSE06": 2.77, "DD-PBE0": 3.66, "HISS": 3.8, "HSE06, relaxed": 2.91}, "of_which_the_images'_correction_in_r²SCAN_eV": 0.4}, {"charge": "+1", "starting_structures": "3, of which 3 gave electrons to the conduction band", "no_form": "r²SCAN found none here, and the hybrids weren't tried."}, {"charge": "0", "starting_structures": "35, of which 12 gave electrons to the conduction band", "trapped_electrons": {"of_the_highest_filled_level": "Ga with 3 O has 20% (and gains 0.67 e), Zn with 3 O has 18% (and gains 0.41 e)", "closest_of_those_metals": "Ga–Zn at 2.45 Å, against 3.18 in the perfect film"}, "film's_change": {"furthest_move": "Zn by 0.43 Å"}, "atoms_within_3.5_Å_xyz": "Zn -0.51 0.98 -1.20; Ga 1.56 0.54 0.04; O 1.71 -0.70 1.45; In -0.03 -0.11 2.36; In -1.43 -1.82 -1.25; O -0.19 -0.60 -2.59; O -2.39 0.28 -1.26; O -1.93 0.52 1.88; O -0.35 -2.82 0.40; O 2.78 0.06 -1.29; O 2.02 2.14 0.92; O 0.04 2.90 -1.05", "trapped_electrons'_Kohn–Sham_level_eV": {"r²SCAN": -0.61, "HSE06": -1.18, "DD-PBE0": -2.06, "HISS": -1.66, "HSE06, relaxed": -1.33}, "formation_energy_eV": {"r²SCAN": 3.75, "HSE06": 3.55, "DD-PBE0": 3.62, "HISS": 3.97, "HSE06, relaxed": 3.56}}], "level_(+2/0)_from_the_conduction_edge_eV": {"r²SCAN": 0.59, "HSE06": 0.39, "DD-PBE0": -0.02, "HISS": 0.08, "HSE06, relaxed": 0.32}, "stable_charge_at_the_conduction_edge,_before_any_hop": {"r²SCAN": "+2", "HSE06": "+2", "DD-PBE0": "0", "HISS": "+2", "HSE06, relaxed": "+2"}, "those_methods_agree_on_it": false, "notes": ["HSE06's relaxation of the perfect film moved an atom by 0.5 Å, so its formation energies may include a change of the film's own."], "note_on_the_runs": "A run of rough relaxations has up to four, with the time of all and the steps of the longest.", "run_times": ["rough r²SCAN relaxations of a search, in our DFT code, 16 runs (173 atoms): 146 to 492 s each on 8 vCPUs (AMD EPYC, Intel Xeon).", "relaxations with a learned potential, and not DFT, 2 runs (173 atoms): 4 to 5 s each on one shared H100.", "rough r²SCAN relaxations of a search, in our DFT code, 11 runs (173 to 174 atoms): 101 to 1,392 s each on 4 vCPUs (AMD EPYC, Intel Xeon).", "r²SCAN relaxation and single point, in our DFT code, 2 runs (173 atoms): 165 s each on 8 vCPUs (AMD EPYC).", "single points in HSE06, DD-PBE0, HISS, with the search for lower states, in our DFT code, 2 runs (173 atoms): 42 to 56 s each on one H100.", "HSE06 relaxation and single point, in our DFT code, 2 runs (173 atoms): 26 s each on one H100.", "the molecule O₂ in each method, in our DFT code (2 atoms): 42 s on one H200.", "r²SCAN force constants by finite differences, in our DFT code (174 atoms): 178 s on 8 vCPUs (AMD EPYC).", "rough r²SCAN relaxations of a search, in our DFT code (174 atoms): 10 s on one H200.", "r²SCAN relaxation and single point, in our DFT code (174 atoms): 14 s on one H200.", "single points in HSE06, DD-PBE0, HISS, with the search for lower states, in our DFT code (174 atoms): 54 s on one H200.", "HSE06 relaxation and single point, in our DFT code (174 atoms): 26 s on one H200.", "single points in r²SCAN, HSE06, DD-PBE0, HISS, with the search for lower states, in our DFT code (174 atoms): 125 s on one H200.", "single points in HSE06, with the search for lower states, in our DFT code (174 atoms): 35 s on one H200."]}